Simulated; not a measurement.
{"material": "amorphous HfAl₂O₅", "defect": "Bi in place of Al", "method": "These results are calculated by density functional theory, in the hybrid HSE06 unless a key names another functional. The film is modelled by 6 periodic cells, with no surface, which were chosen from 8 for a low energy and a wide gap. First the learned potential PET-MAD-S 1.6 quenched them from the melt at about 70 K/ps, with springs to keep hot anions from pairing. r²SCAN then aged each by keeping whichever of over 100 local disturbances lowered it, and r²SCAN+rVV10 relaxed it to zero stress. Plain r²SCAN then relaxed its atoms once more. Each site is a random Al atom of a cell. The film only relaxes about the defect, and isn't melted or annealed with it, so an impurity that was there during growth may be bonded otherwise. Our plane-wave PAW DFT code relaxed each charge at fixed volume and spin, first in r²SCAN (500 eV) from distorted starts and from the neighbouring charges' structures, and then in HSE06 (450 eV) from the best of those, at the k-point (¼, ¼, ¼), with Γ too for the band edges. Spin–orbit coupling and zero-point motion are left out. Charged cells have Kumagai and Oba's correction, and vertical levels that of Gake et al., both in our own code, with the film's dielectric constants from perturbation theory in r²SCAN, at Γ in one to three of its cells.", "known_error": "In our tests, mostly on vacancies, H and main-group guests in oxides and nitrides, a site's thermodynamic level in HSE06 moved by 0.05 eV in VASP at the same structures (root mean square), by 0.2 in a cell four times as large, and by 0.2 with 60% more starts, which moved a mean of six sites by 0.1. Most hardly moved, and a few by 1 eV or more. Those starts moved HSE06's vertical levels by 0.4 eV, and formation energies in both HSE06 and r²SCAN by 0.2, apart from two sites in Si₃N₄. Where we compared them, HSE06's gaps of such cells lay from about 1.5 eV under measured ones (SiO₂ and AlN) to about 1 over (Nb₂O₅), so whether a level near an edge is in a real film's gap isn't settled.", "check_against_measurements": "In HSE06, eleven vertical levels in amorphous oxides were 0.9 eV from measured absorption, photoemission and detrapping energies (root mean square), which misses our bar of 0.6, though an absorption also has the attraction that these leave out. The error in a change was 1.2 eV, against 2.1 for predicting none. HSE06's thermodynamic levels in two silicate glasses failed against redox potentials in melts: under 80% of pairs were in order, and changes were worse than predicting none. A melt compensates each charge and these cells don't, and the errors follow the defect's charge, by about 1 eV for each unit.", "definitions": "A level is the Fermi level at which two relaxed charges are equal in energy, whatever barrier lies between them. A vertical level keeps the atoms of its first charge, and has no attraction between electron and hole. Each method's edges are its own highest filled and lowest empty levels of the same cell with nothing added. They can be tail states, and they and the film's own traps can lie on the miscoordinated atoms that a fast quench leaves. U is the level at which a charge gains an electron less that at which it loses one. It is given only at sites where every carrier is on or beside the defect, and the spin on the Bi changes in both steps with no bond between anions made or broken, so its mean needn't be the difference of the mean levels. A carrier counts as spread if under about half of it lies in a sphere of 15 atoms' volume. So small a cell can't hold a shallow, hydrogen-like state. A state with no unpaired electron is spin-restricted. Each method has its own state of each charge, which is the lowest that it found, except that one with a spread carrier has to be 0.7 eV lower to count, and one with a carrier trapped elsewhere 0.5 eV. Charges that weren't tried can be lower, as the film itself can trap further carriers. A bond is any contact within 0.45 Å of the covalent radii's sum that no third atom bridges at over 80°. Formation energies have the Fermi level at the method's own valence edge, and exchange atoms with rhombohedral Bi and fcc Al. They leave out what the glass itself gained, where undoing the defect shows a gain. If the Bi held all the change, its formal valence would be the charge plus 3. An atom's spin or share is that in its Voronoi cell.", "charges_tried": ["+2", "+1", "0", "−1"], "site": "5 of 6", "place_angstrom": [3.36, 9.65, 9.55], "bonds_of_the_Al_that_was_there_in_r2scan": "O at 1.77, O at 1.78, O at 1.78, O at 1.81 Å", "the_host_cells_atoms_by_number_of_bonds_in_r2scan": {"Al": {"4": 15, "5": 12, "6": 1}, "Hf": {"5": 1, "6": 10, "7": 3}, "O": {"2": 6, "3": 56, "4": 8}}, "structure_before_relaxing_made_from_the_r2scan_host": {"lattice_angstrom": [[10.618, 0.159, -0.004], [0.159, 11.308, 0.23], [-0.005, 0.229, 10.898]], "positions_angstrom": {"Al1": [0.99, 9.96, 5.15], "Al2": [2.52, 11.26, 3.13], "Al3": [4.6, 9.72, 4.42], "Al4": [9.24, 10.96, 9.61], "Al5": [4.25, 2.27, 3.97], "Al6": [3.45, 5.4, 7.94], "Al7": [0.37, 10.29, 1.71], "Al8": [7.95, 9.86, 1.03], "Al9": [1.33, 5.86, 6.26], "Al10": [2.02, 4.98, 10.68], "Al11": [8.77, 0.58, 6.3], "Al12": [4.76, 6.37, 10.6], "Al13": [8.96, 1.45, 0.62], "Al14": [5.3, 5.09, 2.77], "Al15": [1.32, 0.73, 10.4], "Al16": [6.18, 1.04, 2.01], "Al17": [0.28, 8.64, 10.12], "Al18": [4.34, 3.21, 1.13], "Al19": [1.11, 1.17, 5.49], "Al20": [1.08, 3.37, 8.15], "Al21": [9.32, 8.65, 3.55], "Al22": [10.14, 5.83, 8.77], "Al23": [3.46, 7.29, 4.1], "Al24": [6.49, 0.38, 4.96], "Al25": [2.28, 7.64, 0.85], "Al26": [2.99, 8.5, 6.92], "Al27": [2.62, 1.19, 8.22], "Hf28": [7.99, 7.47, 10.2], "Hf29": [9.93, 8.75, 7.07], "Hf30": [6.82, 5.94, 7.63], "Hf31": [9.13, 1.92, 3.62], "Hf32": [6.51, 9.34, 7.4], "Hf33": [1.32, 2.82, 2.35], "Hf34": [6.52, 7.05, 4.59], "Hf35": [5.72, 0.67, 9.84], "Hf36": [5.57, 2.73, 7.17], "Hf37": [8.48, 2.88, 8.6], "Hf38": [5.12, 9.12, 1.51], "Hf39": [1.18, 5.87, 3.1], "Hf40": [9.1, 4.32, 5.71], "Hf41": [8.8, 5.41, 2.33], "O42": [9.84, 7.03, 2.91], "O43": [-0.4, 8.75, 5.03], "O44": [10.76, 5.18, 5.09], "O45": [4.16, 9.29, 8.01], "O46": [4.97, 4.94, 0.99], "O47": [6.89, 5.74, 3.03], "O48": [3.45, 5.52, 9.72], "O49": [10.42, 11.64, 10.9], "O50": [6.49, 10.65, 1.79], "O51": [8.18, 5.79, 0.59], "O52": [8.33, 10.14, 6.82], "O53": [2.52, 7.51, 2.63], "O54": [5.89, 7.5, 6.52], "O55": [1.64, 2.17, 9.41], "O56": [6.76, 1.24, 6.45], "O57": [10.59, 6.75, 7.27], "O58": [5.05, 4.78, 7.62], "O59": [10.23, 1.65, 1.87], "O60": [4.64, 5.96, 4.13], "O61": [2.31, 4.28, 3.22], "O62": [3.49, 8.68, 5.24], "O63": [6.07, 6.77, 9.51], "O64": [2.81, 6.82, 7.22], "O65": [4.97, 3.37, 2.82], "O66": [10.62, 11.42, 5.97], "O67": [7.7, 8.43, 4.06], "O68": [5.77, 10.23, 5.6], "O69": [8.99, 0.97, 8.14], "O70": [7.84, 5.96, 5.76], "O71": [7.95, 7.96, 8.06], "O72": [8.13, 0.37, 4.42], "O73": [9.1, 2.97, 10.39], "O74": [4.14, 7.57, 0.55], "O75": [10.39, 9.83, 8.73], "O76": [0.83, 8.78, 0.91], "O77": [2.26, -0.05, 4.84], "O78": [2.14, 8.4, 9.92], "O79": [8.38, 5.52, 8.87], "O80": [8.55, 3.84, 3.77], "O81": [9.14, 2.3, 5.74], "O82": [1.06, 10.2, 3.36], "O83": [5.16, 8.28, 3.45], "O84": [6.88, 8.38, 0.8], "O85": [0.81, 4.68, 9.48], "O86": [9.29, 9.92, 2.24], "O87": [1.63, 1.9, 6.98], "O88": [1.64, 6.0, 0.91], "O89": [4.33, 1.43, 8.38], "O90": [7.76, 1.75, 1.97], "O91": [5.18, 1.71, 0.68], "O92": [10.57, 4.48, 2.12], "O93": [4.48, 10.43, 10.74], "O94": [1.75, 0.12, 1.15], "O95": [4.0, 10.35, 2.89], "O96": [7.82, 0.41, 10.65], "O97": [10.08, 7.26, 9.83], "O98": [0.55, 2.11, 4.11], "O99": [2.31, 11.07, 9.36], "O100": [10.04, 3.94, 7.63], "O101": [2.12, 4.47, 7.22], "O102": [8.93, 9.39, 10.57], "O103": [7.35, 3.9, 7.08], "O104": [2.63, 3.32, 0.68], "O105": [5.53, 1.03, 3.66], "O106": [4.38, 2.61, 5.63], "O107": [2.01, 6.57, 4.81], "O108": [2.95, 1.66, 2.95], "O109": [6.58, 10.49, 9.0], "O110": [6.56, 2.34, 9.05], "O111": [1.36, 9.09, 6.71], "Bi112": [3.36, 9.65, 9.55]}}, "gap_in_hse06_ev": 5.74, "gap_in_r2scan_ev": 4.64, "levels": [{"charges": "+2/+1", "above_valence_edge_in_hse06_ev": 1.54, "below_conduction_edge_in_hse06_ev": 4.21, "above_valence_edge_in_r2scan_ev": 0.59}, {"charges": "+1/0", "above_valence_edge_in_hse06_ev": 1.57, "below_conduction_edge_in_hse06_ev": 4.17, "above_valence_edge_in_r2scan_ev": 0.82}, {"charges": "0/−1", "above_valence_edge_in_hse06_ev": 4.98, "below_conduction_edge_in_hse06_ev": 0.76, "above_valence_edge_in_r2scan_ev": 4.18}], "vertical_levels": [{"from_charge": "+2", "to_charge": "+1", "above_valence_edge_in_hse06_ev": 3.41, "below_conduction_edge_in_hse06_ev": 2.33}, {"from_charge": "+1", "to_charge": "+2", "above_valence_edge_in_hse06_ev": 0.01, "below_conduction_edge_in_hse06_ev": 5.73}, {"from_charge": "+1", "to_charge": "0", "above_valence_edge_in_hse06_ev": 2.75, "below_conduction_edge_in_hse06_ev": 2.99}, {"from_charge": "0", "to_charge": "+1", "above_valence_edge_in_hse06_ev": 0.47, "below_conduction_edge_in_hse06_ev": 5.27}, {"from_charge": "−1", "to_charge": "0", "above_valence_edge_in_hse06_ev": 3.1, "below_conduction_edge_in_hse06_ev": 2.64}], "u_by_charge_in_hse06_ev": {"+1": 0.03, "0": 3.41}, "states_in_hse06": [{"charge": "+2", "unpaired_electrons": 0, "lowest_of_the_charges_tried_at_fermi_levels": "below 1.54 eV", "formation_energy_in_r2scan_ev": 4.68, "correction_included_in_hse06_ev": 0.91, "bonds_of_the_added_Bi": "O at 1.96, O at 2.01, O at 2.02, O at 2.09, O at 2.10 Å", "other_minima": [{"uncorrected_energy_over_this_in_hse06_ev": 0.23, "unpaired_electrons": 0}, {"uncorrected_energy_over_this_in_hse06_ev": 1.05, "unpaired_electrons": 2, "carriers": "some trapped elsewhere in the film"}], "unpaired_electrons_tried_in_either_method": [0, 2], "starts": {"HSE06": 3, "r²SCAN": 17}, "largest_force_ev_per_angstrom": 0.043, "relaxed_positions_of_atoms_that_moved_over_0.15_angstrom": {"Al1": [0.83, 9.96, 5.11], "Al2": [2.56, 11.08, 3.27], "Al3": [4.84, 9.71, 4.47], "Al5": [3.98, 2.48, 3.94], "Al7": [0.25, 10.51, 1.68], "Al13": [8.76, 1.45, 0.65], "Al21": [9.7, 8.52, 3.34], "Al24": [6.33, 0.6, 5.03], "Al25": [1.63, 7.6, 1.67], "Al26": [2.95, 8.46, 6.77], "Hf33": [1.29, 2.36, 2.18], "Hf34": [6.7, 6.94, 4.44], "Hf38": [5.06, 9.03, 1.63], "Hf39": [1.3, 5.21, 3.34], "Hf41": [8.88, 5.54, 2.47], "O42": [10.82, 7.25, 2.68], "O43": [-0.6, 8.79, 4.99], "O45": [4.16, 9.19, 7.87], "O47": [6.94, 5.45, 3.01], "O51": [8.33, 5.86, 0.71], "O53": [3.18, 7.92, 2.48], "O54": [6.08, 7.55, 6.36], "O59": [10.06, 1.26, 1.9], "O60": [4.77, 6.1, 3.92], "O61": [2.48, 3.72, 3.51], "O62": [3.68, 8.62, 5.18], "O67": [8.41, 7.35, 3.42], "O68": [5.76, 10.39, 5.75], "O72": [7.98, 0.45, 4.47], "O74": [4.26, 7.74, 0.11], "O76": [0.96, 8.97, 0.75], "O77": [2.09, -0.14, 4.86], "O78": [1.84, 8.16, 9.44], "O82": [1.05, 10.04, 3.26], "O83": [5.83, 8.56, 3.55], "O88": [1.91, 5.92, 1.23], "O92": [10.65, 4.26, 2.22], "O93": [4.38, 10.58, 10.95], "O94": [1.67, 0.35, 1.15], "O95": [4.08, 10.3, 3.01], "O98": [0.46, 1.91, 4.0], "O105": [5.39, 1.11, 3.68], "O107": [2.11, 6.49, 4.71], "O108": [2.91, 1.46, 2.95], "O109": [6.37, 10.43, 9.05], "O111": [1.32, 8.98, 6.54], "Bi112": [3.36, 9.35, 9.71]}}, {"charge": "+1", "unpaired_electrons": 1, "carriers": "on or beside the defect", "lowest_of_the_charges_tried_at_fermi_levels": "above 1.54 eV and below 1.57 eV", "formation_energy_in_r2scan_ev": 5.27, "correction_included_in_hse06_ev": 0.36, "bonds_of_the_added_Bi": "O at 2.08, O at 2.11, O at 2.11, O at 2.14, O at 2.41 Å", "atoms_with_most_spin": [{"atom": "O45", "spin": 0.25, "from_the_added_atom_angstrom": 2.1, "bonds": "Al at 1.79, Bi at 2.08, Hf at 2.39 Å"}, {"atom": "O93", "spin": 0.2, "from_the_added_atom_angstrom": 2.1, "bonds": "Bi at 2.14, Hf at 2.16, Hf at 2.16 Å"}, {"atom": "Bi112", "spin": 0.2}, {"atom": "O78", "spin": 0.19, "from_the_added_atom_angstrom": 2.1, "bonds": "Al at 1.87, Al at 1.94, Bi at 2.11 Å"}], "other_minima": [{"uncorrected_energy_over_this_in_hse06_ev": 0.5, "unpaired_electrons": 1}], "unpaired_electrons_tried_in_either_method": [1], "starts": {"HSE06": 2, "r²SCAN": 18}, "largest_force_ev_per_angstrom": 0.036, "relaxed_positions_of_atoms_that_moved_over_0.15_angstrom": {"Al2": [2.6, 11.27, 2.92], "Al3": [4.11, 10.21, 4.84], "Al7": [0.31, 10.45, 1.75], "Al17": [0.13, 8.64, 10.19], "Al25": [2.13, 7.59, 0.93], "Al26": [2.91, 8.37, 6.73], "Hf38": [5.2, 9.16, 1.71], "O45": [4.14, 9.34, 7.61], "O50": [6.57, 10.67, 1.91], "O53": [2.39, 7.44, 2.68], "O59": [10.21, 1.28, 1.9], "O60": [4.62, 5.84, 4.26], "O74": [4.04, 7.69, 0.52], "O77": [2.46, -0.13, 4.98], "O78": [1.91, 8.11, 9.92], "O83": [5.07, 7.93, 3.22], "O93": [4.52, 10.67, 11.01], "O95": [4.05, 10.32, 3.06], "O109": [6.33, 10.42, 8.99], "Bi112": [3.53, 9.42, 9.6]}}, {"charge": "0", "unpaired_electrons": 0, "carriers": "on or beside the defect", "lowest_of_the_charges_tried_at_fermi_levels": "above 1.57 eV and below 4.98 eV", "formation_energy_in_r2scan_ev": 6.08, "bonds_of_the_added_Bi": "O at 2.16, O at 2.19, O at 2.20, O at 2.27, O at 2.50 Å", "unpaired_electrons_tried_in_either_method": [0, 2], "starts": {"HSE06": 1, "r²SCAN": 32}, "largest_force_ev_per_angstrom": 0.023, "relaxed_positions_of_atoms_that_moved_over_0.15_angstrom": {"Al2": [2.61, 11.27, 2.96], "Al3": [4.11, 10.2, 4.89], "Al7": [0.33, 10.43, 1.76], "Al25": [2.15, 7.59, 0.91], "Al26": [2.93, 8.42, 6.71], "Hf38": [5.19, 9.21, 1.72], "O45": [4.15, 9.5, 7.39], "O50": [6.62, 10.67, 1.99], "O53": [2.36, 7.44, 2.68], "O59": [10.23, 1.31, 1.9], "O60": [4.62, 5.84, 4.23], "O62": [3.43, 8.63, 5.07], "O77": [2.46, -0.1, 4.98], "O78": [1.91, 8.11, 9.96], "O83": [5.07, 7.97, 3.25], "O92": [10.51, 4.33, 2.15], "O93": [4.59, 10.74, 11.07], "O95": [4.07, 10.35, 3.1], "O109": [6.32, 10.42, 8.96], "Bi112": [3.66, 9.35, 9.53]}}, {"charge": "−1", "unpaired_electrons": 1, "carriers": "on or beside the defect", "lowest_of_the_charges_tried_at_fermi_levels": "above 4.98 eV", "formation_energy_in_r2scan_ev": 10.27, "correction_included_in_hse06_ev": -0.14, "bonds_of_the_added_Bi": "O at 2.14, O at 2.15, O at 2.45, O at 2.50 Å", "atoms_with_most_spin": [{"atom": "Bi112", "spin": 0.41}], "unpaired_electrons_tried_in_either_method": [1], "starts": {"HSE06": 2, "r²SCAN": 30}, "largest_force_ev_per_angstrom": 0.033, "relaxed_positions_of_atoms_that_moved_over_0.15_angstrom": {"Al4": [8.94, 10.9, 9.55], "Al15": [1.18, 0.79, 10.37], "Al17": [0.01, 8.57, 10.27], "Al25": [2.1, 7.54, 0.93], "Al26": [3.17, 8.61, 6.84], "Hf28": [7.82, 7.46, 10.24], "Hf29": [10.06, 8.83, 7.07], "Hf39": [1.17, 5.78, 3.22], "O45": [4.54, 9.51, 7.57], "O50": [6.54, 10.54, 2.09], "O51": [8.03, 5.74, 0.6], "O64": [2.95, 6.94, 7.27], "O68": [5.95, 10.16, 5.41], "O75": [10.28, 9.79, 8.82], "O78": [1.66, 7.84, 10.01], "O88": [1.6, 5.86, 1.07], "O93": [4.83, 10.69, 10.85], "O96": [7.71, 0.4, 10.77], "O97": [9.83, 7.19, 9.95], "O99": [2.12, 11.17, 9.3], "O109": [6.98, 10.57, 8.95], "O110": [6.56, 2.49, 9.02], "Bi112": [3.16, 9.32, 9.59]}}]}